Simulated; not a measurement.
{"formula": "SbPS4", "space_group": "P-1", "property": "point defect", "of": {"defect": "S on Sb's site", "site": ["Sb", "2i", 0.1436, 0.9837, 0.342]}, "method": {"name": "r²SCAN+rVV10 supercell at one k-point, searched from several starting structures in PBEsol, corrected for its size, and set against HSE06's band edges", "program": "VASP 6.6.1, with our DFT code for the band edges and the permittivity, and pydefect 0.10.1 for the correction", "known_error": "This sort of defect wasn't checked systematically, but donors' levels deeper than 0.1 eV were 0.4 eV from measured ones on average, and anion vacancies' 0.6 eV; formation energies were 0.5 eV off for Schottky and Frenkel pairs, nearly all in halides, and a like calculation of neutral oxygen vacancies was 0.8 eV off."}, "notes": ["The remaining notes are on the crystal's structure and ground state.", "The gap in r²SCAN+rVV10 is typically 20 to 30% too narrow, by our tests."], "caution": "Some of these results are doubtful; see the notes after them.", "structure": {"cell": {"a": 6.322, "b": 13.014, "c": 22.477, "alpha": 89.91, "beta": 90.07, "gamma": 93.39}, "sites": [["Sb", "2i", 0.085, 0.4965, 0.3203], ["Sb", "2i", 0.1194, 0.773, 0.0878], ["Sb", "2i", 0.1436, 0.9837, 0.342], ["Sb", "2i", 0.3522, 0.9945, 0.8212], ["Sb", "2i", 0.385, 0.2706, 0.5869], ["Sb", "2i", 0.4142, 0.4834, 0.8418], ["P", "2i", 0.066, 0.4323, 0.1751], ["P", "2i", 0.114, 0.7965, 0.4467], ["P", "2i", 0.1411, 0.023, 0.1287], ["P", "2i", 0.3572, 0.9337, 0.6752], ["P", "2i", 0.3999, 0.2946, 0.9451], ["P", "2i", 0.4267, 0.5197, 0.6295], ["S", "2i", 0.0066, 0.5787, 0.1997], ["S", "2i", 0.0317, 0.76, 0.3612], ["S", "2i", 0.0502, 0.9126, 0.1895], ["S", "2i", 0.1194, 0.9032, 0.8997], ["S", "2i", 0.1548, 0.1983, 0.5022], ["S", "2i", 0.1578, 0.9253, 0.6037], ["S", "2i", 0.189, 0.1911, 0.9845], ["S", "2i", 0.2133, 0.6468, 0.8476], ["S", "2i", 0.2424, 0.6308, 0.6615], ["S", "2i", 0.1953, 0.8671, 0.7469], ["S", "2i", 0.2645, 0.4458, 0.5601], ["S", "2i", 0.2671, 0.4364, 0.943], ["S", "2i", 0.211, 0.3665, 0.2474], ["S", "2i", 0.282, 0.938, 0.4431], ["S", "2i", 0.2838, 0.9471, 0.0599], ["S", "2i", 0.2626, 0.424, 0.1036], ["S", "2i", 0.301, 0.6949, 0.4873], ["S", "2i", 0.2962, 0.4068, 0.3998], ["S", "2i", 0.3539, 0.1345, 0.1595], ["S", "2i", 0.3331, 0.7017, 0.0025], ["S", "2i", 0.3852, 0.1469, 0.348], ["S", "2i", 0.4526, 0.0795, 0.7004], ["S", "2i", 0.4726, 0.2599, 0.8594], ["S", "2i", 0.4906, 0.409, 0.6901]], "relaxed_in": "r²SCAN+rVV10", "starting_structure": "a measured one from the Crystallography Open Database"}, "values": {"host_band_gap_eV": 2.75, "stable_charges": [1, 0, -1], "transition_levels": [{"charges": "+1/0", "above_valence_band_eV": 0.81, "below_conduction_band_eV": 1.94}, {"charges": "0/-1", "above_valence_band_eV": 0.83, "below_conduction_band_eV": 1.92}], "formation_energy_with_fermi_level_at_valence_band_top_eV": {"+1": 0.3, "0": 1.11, "-1": 1.94}, "formation_energy_with_fermi_level_in_mid_gap_eV": 0.56, "growth_for_these_energies": {"favours_the_defect": "most", "chemical_potentials_from_elements_at_0_K_eV": {"S": 0.0, "Sb": -1.12}, "in_equilibrium_with": ["elemental S", "solid P₂S₇ from the Materials Project"]}, "opposite_growth": {"chemical_potentials_from_elements_at_0_K_eV": {"S": -0.44, "Sb": -0.13}, "in_equilibrium_with": ["elemental P", "solid Sb₂S₃ from the Materials Project"], "adds_to_formation_energy_eV": 1.44}, "unpaired_electrons": {"+1": 0, "0": 1, "-1": 0}, "capture_of_a_carrier": {"charge_before": 0, "captures": "electron", "zero_phonon_line_eV": 1.92, "relaxation_energy_eV": 0.72, "mean_phonon_energy_meV": 34, "huang_rhys_factor": 21.1, "classical_barrier_to_nonradiative_capture_eV": 0.5, "emission_peak_if_radiative_eV": 1.2, "emission_width_at_300_K_eV": 0.49}}, "ground_state": {"method": "r²SCAN+rVV10", "program": "our DFT code", "energy_above_hull_meV_per_atom": 0, "magnetic_order": "none"}, "notes_on_the_results": {"notes": ["Charges from +1 to −1 were calculated, in a supercell of 144 atoms whose images lie 12.6 Å apart. There, at one mean-value k-point, away from Γ, VASP relaxed 13 defect structures with PBEsol, and then, with r²SCAN+rVV10, the best at each charge that the defect held. A relaxation stops, often at its first step in the second functional, once it is predicted to gain under 4 meV more in the first or 8 meV in the second, and that gain is counted. One that runs out of steps may have up to 50 meV left. The size correction (after Kumagai and Oba) uses a static permittivity of 7 to 22 by axis. Of three sites it is on the one that is lowest at a charge of +1, by 0.01 and 0.05 eV in PBEsol. Its other charges were started only there, and on another site its levels may differ. Of the six sites that Sb has, only three were calculated.", "Aligned by the mean electrostatic potential, HSE06's valence-band top lies 0.31 eV below r²SCAN+rVV10's, and its conduction-band bottom 0.25 eV above r²SCAN+rVV10's, whose gap is 2.19 eV with the supercell's settings. These values leave out spin–orbit coupling, which narrows the ground state's gap by 0.04 eV. Unless it is said below, a deep level stays put while those edges move, so its depth changes by that edge's shift.", "At a charge of +1, it has 3 S at 2.08 to 2.16 Å, where Sb had 5 S at 2.52 to 2.99 Å (of which 2 S are now 3.12 to 3.19 Å away), and lies 0.7 Å off the site. At a charge of 0, with one unpaired electron and 74% of the atoms' spin on two S, it has 2 S at 2.06 to 2.09 Å, where Sb had 5 S at 2.52 to 2.99 Å (of which 3 S are now 2.88 to 3.21 Å away), and lies 0.4 Å off the site. At a charge of −1, it has 3 S at 2.03 to 3.10 Å, where Sb had 5 S at 2.52 to 2.99 Å (of which 2 S are now 3.15 to 3.42 Å away), and lies 0.3 Å off the site, and one S atom has moved 0.9 Å away from the defect's site.", "At a charge of 0 the defect can capture an electron from the conduction-band bottom, which frees 1.92 eV. The atoms then move, by 5.1 amu^½ Å in mass-weighted distance, and give 0.72 eV to phonons, so the emission peaks at 1.20 eV. Of that relaxation, 0.12 eV is the correction for the cell's size, mostly for the ions' polarisation beyond it. The motion and its forces are only those within the cell. By the forces that set off that motion, the phonons' mean energy is 34 meV, and so the Huang–Rhys factor is 21. That makes the band 0.37 eV wide at half its height in the cold, and 0.49 eV at 300 K. The two states' parabolas cross 0.50 eV up, which is the classical barrier to capture without light. Any error in HSE06's gap passes into these energies. Stiff modes rule the phonons' mean energy, so the Huang–Rhys factor is a lower bound. The electron is taken from its band's edge, though by this method it first traps itself in this crystal, by 0.27 eV, which would lower the zero-phonon line by as much. In our tests in GaN, this method's emission peaks were 0.15 to 0.9 eV too low.", "With the Fermi level less than 0.81 eV below the conduction-band bottom its energy is below zero, so it would form until it had pushed the Fermi level back.", "The charge 0 is stable by only 0.01 eV, which is within this method's error, so it may not be stable at all. Only the nearest neighbours are listed, so longer bonds may be left out. HSE06 often makes so wide a gap too narrow, by a few tenths of an eV or, in the widest, by over 2 eV, so levels may lie further from one edge or both than is given, and one just inside the true gap may be missed. The edges' error also passes into the formation energies of charged states, and of those with a shallow or localised carrier."]}, "run_times": {"this_property": ["Our DFT code, r²SCAN single point, 2 runs (72 atoms): 3 s (6 k-points) and 3 s (24 k-points) on one H100 GPU.", "Our DFT code, r²SCAN single point with band energies, 3 runs (72 atoms, 6 k-points): from 24 s (bands at 14 k-points) to 55 s (bands at 32 k-points) on 16 vCPUs (AMD EPYC), summing to 2.2 min.", "Our DFT code, r²SCAN single point with band energies (72 atoms, 12 k-points, bands at 4 k-points): 4 s on one H100 GPU.", "Our DFT code, HSE06 single point (72 atoms, 4 k-points): 5.5 min on 32 vCPUs (AMD EPYC).", "Our DFT code, r²SCAN DFPT Γ-point phonons, permittivity and Born charges with their ground state (72 atoms, 8 k-points, further k-points of its own for the field's response): 53 min on 16 vCPUs (Intel Xeon).", "pydefect, finite-size charge corrections, 14 runs: 3 to 4 s each on 4 vCPUs (AMD EPYC), summing to 47 s.", "Its runs, timed or not, include those on the perfect crystal, and any on an element, but not those behind its hull of competing phases."]}}